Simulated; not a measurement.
{"series": "Ni(CH2CHCH2)(Cp)* → Ni(CH2CCH2)(Cp)* + H* (Cp is cyclopentadienyl, C5H5), on the clean faces of conductors", "what_changes": "the face", "about": "These values are gathered from the members' own records, and the series may have further members that aren't given here. A pair of members is compared in the methods that have both. The methods disagree on it if two put it in opposite orders, each by more than any stated margin, and it's otherwise too close to tell if one is within that margin. Signs are counted likewise. A percentage is null where the mean size is within the margin. Agreement between methods doesn't show that they're right.", "quantities": [{"quantity": "the reaction's energy, in eV", "methods_and_checks": ["Plane-wave PAW DFT. rev-vdW-DF2 made the structures and vibrations, from starts that learned potentials proposed, and r²SCAN+rVV10, optB88-vdW and RPBE are single points on those structures. optB88-vdW is close kin to rev-vdW-DF2, so their agreement shows little, and RPBE has no dispersion, so it binds large fragments too weakly. A star marks what is adsorbed. Each fragment is alone in its cell on a clean face, where a film that grows is crowded and rough. Energies are electronic, with no zero-point energy unless they say so. Against 9 binding energies of H, O and small molecules on Ru, Rh and Ir, derived from measurements, the mean absolute error was 0.33 eV (29% of the mean size) in rev-vdW-DF2, 0.49 (43%) in r²SCAN+rVV10, 0.33 (29%) in optB88-vdW and 0.29 (25%) in RPBE. In rev-vdW-DF2, all of them were too strong. RPBE's error is mostly that of NH₃ and two alkanes, which it binds too weakly or not at all. In rev-vdW-DF2, 7 differences between them of over 0.2 eV (0.61 on average) were 25% off, and 100% had the right sign. So rev-vdW-DF2 missed our pass mark (0.2 eV and 25%, with differences under 50% off and 85% right in sign). Trends between faces are barely tested. No measured case had a halogen, a precursor or a large ligand, or was on Mo or a compound. In all 26 whole reactions that were checked against tabulated enthalpies (of metal halides, carbonyls and RuO₄), all four methods put the way from the gaseous precursor to the film too far uphill, by a mean 1.6 to 1.9 eV a molecule (47% to 57% of the mean size). Their spread doesn't show this error, and how it's shared among the steps is unknown."], "members": [{"member": "NiSi₂(111)", "rev-vdW-DF2": -0.45, "r²SCAN+rVV10": -0.51, "optB88-vdW": -0.45, "RPBE": -0.15}, {"member": "δ-Ni₂Si(100)", "note": "Ni(CH2CHCH2)(Cp)* has a ring that lies on the slab, and holds its Ni by only one carbon, so it's well on the way to splitting. Ni(CH2CCH2)(Cp)* has a ring that lies on the slab, and holds its Ni by only one carbon, so it's well on the way to splitting.", "rev-vdW-DF2": 0.44, "r²SCAN+rVV10": 0.47, "optB88-vdW": 0.51, "RPBE": 0.5}], "agreement": {"margin": 0.05, "all methods but RPBE": {"on_each_member's_sign": {"agree": 2, "disagree": 0}, "on_each_pair's_order": {"agree": 1, "disagree": 0}}, "all methods": {"on_each_member's_sign": {"agree": 2, "disagree": 0}, "on_each_pair's_order": {"agree": 1, "disagree": 0}}, "r²SCAN+rVV10 against rev-vdW-DF2": {"on_each_member's_sign": {"agree": 2, "disagree": 0}, "on_each_pair's_order": {"agree": 1, "disagree": 0}, "mean_difference": -0.015, "mean_absolute_difference_as_percent_of_the_mean_size": 10.1, "mean_absolute_difference_in_changes_between_members_as_percent_of_their_mean_size": 10.1}, "optB88-vdW against rev-vdW-DF2": {"on_each_member's_sign": {"agree": 2, "disagree": 0}, "on_each_pair's_order": {"agree": 1, "disagree": 0}, "mean_difference": 0.035, "mean_absolute_difference_as_percent_of_the_mean_size": 7.9, "mean_absolute_difference_in_changes_between_members_as_percent_of_their_mean_size": 7.9}, "RPBE against rev-vdW-DF2": {"on_each_member's_sign": {"agree": 2, "disagree": 0}, "on_each_pair's_order": {"agree": 1, "disagree": 0}, "mean_difference": 0.18, "mean_absolute_difference_as_percent_of_the_mean_size": 40.4, "mean_absolute_difference_in_changes_between_members_as_percent_of_their_mean_size": 27.0}}}, {"quantity": "the barrier, as the rise from the reactants to the highest of them, the top and the products, in eV", "methods_and_checks": ["Plane-wave PAW DFT. rev-vdW-DF2 made the structures and vibrations, from starts that learned potentials proposed, and r²SCAN+rVV10, optB88-vdW and RPBE are single points on those structures. optB88-vdW is close kin to rev-vdW-DF2, so their agreement shows little, and RPBE has no dispersion, so it binds large fragments too weakly. A star marks what is adsorbed. Each fragment is alone in its cell on a clean face, where a film that grows is crowded and rough. Energies are electronic, with no zero-point energy unless they say so. Against 15 barriers of small molecules on Ru, Rh, Ir and NiAl, derived from measurements (three are those of functionals that match molecular beams, one of them RPBE), the mean absolute error was 0.41 eV (46% of the mean size) in rev-vdW-DF2, 0.50 (55%) in r²SCAN+rVV10, 0.35 (39%) in optB88-vdW and 0.16 (18%) in RPBE. On average rev-vdW-DF2 put the 7 from the gas 0.56 eV (77%) too low, the 5 splittings on the surface 0.29 eV (31%) too low and the 3 recombinations 0.28 eV (22%) too high. In rev-vdW-DF2, 29 differences between them of over 0.2 eV (0.87 on average) were 58% off, and 86% had the right sign. So rev-vdW-DF2 missed our pass mark (0.2 eV and 25%, with differences under 50% off and 85% right in sign). RPBE met it. Trends between faces are barely tested. No measured case had a halogen, a precursor or a large ligand, or was on Mo or a silicide. In all 26 whole reactions that were checked against tabulated enthalpies (of metal halides, carbonyls and RuO₄), all four methods put the way from the gaseous precursor to the film too far uphill, by a mean 1.6 to 1.9 eV a molecule (47% to 57% of the mean size). Their spread doesn't show this error, and how it's shared among the steps is unknown."], "members": [{"member": "NiSi₂(111)", "note": "On the lowest proposed path DFT couldn't converge this step's saddle, so the barrier is only an estimate, which may be too high or too low.", "rev-vdW-DF2": 1.01, "r²SCAN+rVV10": 1.08, "optB88-vdW": 1.04, "RPBE": 1.03}, {"member": "δ-Ni₂Si(100)", "note": "Ni(CH2CHCH2)(Cp)* has a ring that lies on the slab, and holds its Ni by only one carbon, so it's well on the way to splitting. Ni(CH2CCH2)(Cp)* has a ring that lies on the slab, and holds its Ni by only one carbon, so it's well on the way to splitting. ", "rev-vdW-DF2": 1.51, "r²SCAN+rVV10": 1.52, "optB88-vdW": 1.65, "RPBE": 1.68}], "agreement": {"margin": 0.05, "all methods but RPBE": {"on_each_member's_sign": {"agree": 2, "disagree": 0}, "on_each_pair's_order": {"agree": 1, "disagree": 0}}, "all methods": {"on_each_member's_sign": {"agree": 2, "disagree": 0}, "on_each_pair's_order": {"agree": 1, "disagree": 0}}, "r²SCAN+rVV10 against rev-vdW-DF2": {"on_each_member's_sign": {"agree": 2, "disagree": 0}, "on_each_pair's_order": {"agree": 1, "disagree": 0}, "mean_difference": 0.04, "mean_absolute_difference_as_percent_of_the_mean_size": 3.2, "mean_absolute_difference_in_changes_between_members_as_percent_of_their_mean_size": 12.0}, "optB88-vdW against rev-vdW-DF2": {"on_each_member's_sign": {"agree": 2, "disagree": 0}, "on_each_pair's_order": {"agree": 1, "disagree": 0}, "mean_difference": 0.085, "mean_absolute_difference_as_percent_of_the_mean_size": 6.7, "mean_absolute_difference_in_changes_between_members_as_percent_of_their_mean_size": 22.0}, "RPBE against rev-vdW-DF2": {"on_each_member's_sign": {"agree": 2, "disagree": 0}, "on_each_pair's_order": {"agree": 1, "disagree": 0}, "mean_difference": 0.095, "mean_absolute_difference_as_percent_of_the_mean_size": 7.5, "mean_absolute_difference_in_changes_between_members_as_percent_of_their_mean_size": 30.0}}}]}